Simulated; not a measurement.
{"formula": "Pb5Te4Se", "space_group": "I4/mmm", "property": "band gap", "method": {"name": "HSE06, without phonons or spin–orbit coupling, but for the values that name the coupling", "program": "our DFT code", "known_error": "In our tests on 56 compounds of Tl, Pb or Bi, HSE06 without spin–orbit coupling missed the measured gap by 0.5 eV on average, and was usually too wide."}, "notes": ["The change that spin–orbit coupling makes to the gap is from HSE06 made self-consistent with it.", "The gap with the coupling is the one to compare with measurement.", "In our tests on 16 gaps under 4 eV, HSE06 with the coupling was 0.2 eV narrower than measured on average, and it can be 1 eV narrower in an ionic crystal.", "Coordinates of k are in the reciprocal axes of the conventional cell."], "caution": "Some of these results are doubtful; see the notes after them.", "values": {"band_gap_eV": 0.86, "gap_type": "direct", "valence_top_at": "zone-boundary point k = (0.5, 0, 0.5)", "conduction_bottom_at": "zone-boundary point k = (0.5, 0, 0.5)", "least_direct_gap_eV": 0.86, "band_gap_with_spin_orbit_eV": 0.11, "least_direct_gap_with_spin_orbit_eV": 0.11}, "structure": {"cell": {"a": 4.547, "c": 32.092}, "sites": [["Pb", "2a", 0, 0, 0], ["Pb", "4e", 0, 0, 0.2013], ["Pb", "4e", 0, 0, 0.4045], ["Te", "4e", 0, 0, 0.0998], ["Te", "4e", 0, 0, 0.3019], ["Se", "2b", 0, 0, 0.5]], "relaxed_in": "r²SCAN+rVV10", "starting_structure": "a calculated one from the Materials Project"}, "ground_state": {"method": "r²SCAN+rVV10", "program": "our DFT code", "energy_above_hull_meV_per_atom": 15, "band_gap_eV": 0.71, "band_gap_with_spin_orbit_eV": 0.0, "magnetic_order": "none"}, "repeats": [{"of": "relaxation and ground state", "report": ["VASP relaxed Pb₅Te₄Se again in r²SCAN+rVV10, from our DFT code's structure but with its own starting spins, with VASP's own PAW files and energies of the elements. Our DFT code's values are in brackets.", "It has space group I4/mmm, with a = 4.553 Å (4.547 Å), c = 32.131 Å (32.092 Å), and no atom shifted by more than 0.002 Å within the cell.", "Formation energy: −0.509 eV per atom (−0.510).", "Volume: 33.31 Å³ per atom (33.18).", "Gap in HSE06: 0.89 eV (0.86).", "Gap in r²SCAN+rVV10: 0.72 eV (0.71).", "For the gap, VASP ran HSE06 on a coarse k-mesh. Its gap is corrected by the change in our DFT code's from that mesh to the ground state's, which is +0.02 eV."], "run_times": {"this_calculation": ["The learned potential PET-OMat, finite-difference Hessian to precondition DFT's relaxation (10 atoms): 13 s on 4 vCPUs (AMD EPYC).", "Our DFT code, HSE06 single point with band energies (10 atoms, 9 k-points, bands at 1 k-point): 13 s on 16 vCPUs (Intel Xeon)."]}}], "notes_on_the_results": {"notes": ["In so narrow a gap the coupling may have inverted the bands, which this calculation doesn't check."]}, "run_times": {"this_property": ["Our DFT code, HSE06 single point with band energies, 2 runs (10 atoms, bands at 5 k-points): 16 s (25 k-points) and 30 s (49 k-points) on 16 vCPUs (AMD EPYC).", "Our DFT code, HSE06+SOC single point with band energies, 5 runs (10 atoms, 49 k-points): from 2.3 min (bands at 5 k-points) to 4.0 min (bands at 6 k-points) on 32 vCPUs, summing to 15 min.", "Together these used 8.0 vCPU-hours."]}}